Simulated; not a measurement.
{"formula": "FrMnVF6", "space_group": "Imma", "property": "magnetic ground state among collinear orders", "method": {"name": "r²SCAN+U (U = 1.7 eV on Mn and 1 eV on V)", "program": "dft", "known_error": "On oxides and halides with a U in our tests, it told rightly whether a magnet has a net moment or is an antiferromagnet in 158 of 184, missed measured ordered moments by 0.3 μB on average, and gave an order to 10 of 11 that really have none."}, "notes": ["The moments are spins alone, and a site's is that within a sphere whose radius is about 0.4 of its atom's shortest bond.", "The values with spin–orbit coupling rest on a further run, with no atom moved and the spins started along c. All the others leave it out.", "Nearly all the compounds of Fr from which the hull is built are copies of like elements' compounds, so a missing competing phase is likelier than usual.", "In our tests on five chlorides and bromides, the gap in r²SCAN with a U was up to 1.5 eV too narrow. We have tested no fluoride, whose gap may be several eV too narrow."], "caution": "Some of these results are doubtful; see the notes after them.", "structure": {"cell": {"a": 7.533, "b": 7.581, "c": 10.614}, "sites": [["Fr", "4e", 0, 0.25, 0.6277], ["Mn", "4c", 0.25, 0.25, 0.25], ["V", "4a", 0, 0, 0], ["F", "4e", 0, 0.25, 0.3304], ["F", "4e", 0, 0.25, 0.9418], ["F", "16j", 0.1812, 0.0444, 0.1227]], "relaxed_in": "r²SCAN+U (U = 1.7 eV on Mn and 1 eV on V)", "starting_structure": "a guess, made by putting other elements into another crystal's structure, with its cell estimated from like compounds, by learned potentials and a fit to DFT's volumes"}, "values": {"magnetic_order": "antiferromagnetic", "kind_of_order_is_decided_in_this_method": true, "net_moment_μB_per_formula_unit": 0.0, "site_moments_μB": {"Mn": [4.21, -4.21], "V": [1.53, -1.53]}, "with_spin_orbit": {"sizes_of_spin_moments_μB": {"Mn": 4.21, "V": 1.53}}, "without_it_on_the_same_k_points": {"sizes_of_spin_moments_μB": {"Mn": 4.21, "V": 1.53}}, "list_of_orders": [{"order": "spins opposed in half of the Mn–V pairs at 3.77 Å, all of the Mn–Mn pairs at 3.77 Å, all of the V–V pairs at 3.79 Å and none at 6.51 Å", "energy_meV_per_magnetic_atom": -3.9}, {"order": "the ground state's order (spins opposed in half of the Mn–V pairs at 3.77 Å, all of the Mn–Mn pairs at 3.77 Å, all of the V–V pairs at 3.79 Å and all at 6.51 Å)", "energy_meV_per_magnetic_atom": -3.9}, {"order": "spins opposed in half of the Mn–V pairs at 3.77 Å, all of the Mn–Mn pairs at 3.77 Å, none of the V–V pairs at 3.79 Å and all at 6.51 Å", "energy_meV_per_magnetic_atom": -2.2}, {"order": "parallel spins", "energy_meV_per_magnetic_atom": 0}, {"order": "Mn opposed to V (spins opposed in all of the Mn–V pairs at 3.77 Å, none of the Mn–Mn pairs at 3.77 Å, none of the V–V pairs at 3.79 Å and none at 6.51 Å)", "energy_meV_per_magnetic_atom": 3.3}]}, "ground_state": {"method": "r²SCAN+U", "program": "dft", "energy_above_hull_meV_per_atom": 0}, "notes_on_the_results": {"notes": ["By their coarse meshes of k-points, the list's energies can be several meV off.", "Spins are opposed in half of the Mn–V pairs at 3.77 Å and in all of the Mn–Mn pairs at 3.77 Å. The spins form alternating (110) layers, 2.7 Å apart. The pairs that F bridges at over 140° are V–F–V at 3.79 Å (144°), all opposed.", "This is the lowest state found from 11 collinear starts. The list's distances and energies, per Mn or V atom, are from rougher runs with fewer k-points, on the structure relaxed from parallel spins. With the full k-points, and relaxed only where that promised a gain, this state lies 3.9 meV per Mn or V atom below parallel spins. Relaxing this order promised next to no gain, so its structure is the one to which the parallel start relaxed. The list leaves out further states, from −2.1 up.", "The electrons with a U may settle in several states, and this is the lowest that a search found in this cell."]}}